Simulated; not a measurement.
{"formula": "Ta6RuRh5", "space_group": "Immm", "property": "Mössbauer parameters", "of": {"nucleus": "99Ru"}, "method": {"name": "r²SCAN", "program": "dft", "known_error": "In our tests its isomer shifts missed 11 measured ones by 0.06 mm/s on average, of a range of 1.9."}, "notes": ["The parameters are for atoms at rest. Velocities are for the γ ray of 89.4 keV. The coupling is eQVzz, for the excited level's tabulated quadrupole moment Q of +231 mb (Stone, IAEA, INDC(NDS)-0833, 2021).", "The isomer shift is against Ru metal, from the density at the nucleus by a straight line that is fitted to the measured shifts of 11 sites. Four of those are complex ions, which we calculated in salts of our own choice. We haven't compared this nucleus's calculated couplings with measured ones.", "Spin–orbit coupling is left out, which can move the gradients at and beside Ta. In our tests it moved some heavy elements' by next to nothing, and Bi's in Bi₂Se₃ by over half."], "caution": "Some of these results are doubtful; see the notes after them.", "values": {"sites": {"Ru": {"isomer_shift_mm_per_s": 0.04, "quadrupole_coupling_mm_per_s": 0.03}}}, "structure": {"cell": {"a": 4.076, "b": 7.546, "c": 12.203}, "sites": [["Ta", "4g", 0, 0.2451, 0], ["Ta", "8l", 0, 0.2528, 0.334], ["Ru", "2b", 0, 0.5, 0.5], ["Rh", "2c", 0.5, 0.5, 0], ["Rh", "4i", 0, 0, 0.1712], ["Rh", "4j", 0.5, 0, 0.3353]], "relaxed_in": "r²SCAN", "starting_structure": "a calculated one from the Alexandria database"}, "ground_state": {"method": "r²SCAN", "program": "dft", "energy_above_hull_meV_per_atom": 46, "magnetic_order": "none"}, "notes_on_the_results": {"notes": ["At Ru, a coarser mesh of k-points changes the quadrupole coupling by 0.01 mm/s.", "So its gradient, in 10²¹ V/m², isn't given as a value: Vzz = +0.40 along b and η = 0.80.", "By Löwdin's projections, Ru's d orbitals hold 7.34 electrons, and dxy + dx²−y² − (dxz + dyz)/2 − dz² is +0.02, with z along the axis of Vzz. These counts move charge from anions to cations, so they compare only between sites with like neighbours, and to about 0.03 electron. A positive imbalance makes Vzz more positive, but uneven p orbitals, which aren't counted, often outweigh it."]}, "run_times": {"this_property": ["r²SCAN single point with electric field gradients, 2 runs (12 atoms): 13 s (540 k-points) and 20 s (1,080 k-points) on 16 vCPUs (AMD EPYC).", "r²SCAN single point (12 atoms, 540 k-points): 16 s on 16 vCPUs (AMD EPYC).", "Together these used 13 vCPU-minutes."]}}